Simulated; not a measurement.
{"formula": "Cs2Li2NpTe4", "space_group": "C2/m", "property": "Mössbauer parameters", "of": {"nucleus": "237Np"}, "method": {"name": "r²SCAN+rVV10", "program": "dft", "known_error": "In our tests its isomer shifts missed 6 measured ones by 6 mm/s on average, of a range of 92."}, "notes": ["The parameters are for atoms at rest. They are calculated with harder PAW data than usual. Velocities are for the γ ray of 59.54 keV. The coupling is eQVzz, for the ground level's tabulated quadrupole moment Q of +3886 mb (Stone, IAEA, INDC(NDS)-0833, 2021).", "The isomer shift is against NpAl₂, from the density at the nucleus by a straight line that is fitted to the measured shifts of 6 sites. So few sites, of which only one is in a metal, make the known error itself unsure. The one of Np(VI) was missed by 16 mm/s when it was left out of the fit. We haven't compared this nucleus's calculated couplings with measured ones.", "Spin–orbit coupling is left out, which can move the gradients at and beside Np and Te. In our tests it moved some heavy elements' by next to nothing, and Bi's in Bi₂Se₃ by over half.", "The gradients are those of the magnetic state, whose order, uneven filling of the orbitals or slight distortion can give a site a gradient or an asymmetry that the structure's symmetry forbids.", "The remaining notes are on the crystal's structure and ground state.", "A partly filled 5f shell has several states in r²SCAN, and a calculation can end in one that is up to 0.1 eV per atom above the lowest, with another gap and another ranking of the magnetic orders.", "The ground state's moments on neptunium are the spins alone, without the orbital moments that spin–orbit coupling brings. The real moments on neptunium, and their order, may be quite different, or they may vanish.", "With moments on an open 5f shell, the gap in r²SCAN+rVV10 was typically one to two thirds of HSE06's in our tests, both without spin–orbit coupling, which may narrow them.", "r²SCAN+rVV10 can choose the wrong magnetic order, or give one to a crystal that really has none."], "values": {"sites": {"Np": {"isomer_shift_mm_per_s": 5, "quadrupole_coupling_mm_per_s": null}}}, "structure": {"cell": {"a": 16.715, "b": 4.6, "c": 8.731, "beta": 108.98}, "sites": [["Cs", "4i", 0.137, 0, 0.5639], ["Li", "4i", 0.3188, 0, 0.0142], ["Np", "2a", 0, 0, 0], ["Te", "4i", 0.1913, 0, 0.1639], ["Te", "4i", 0.4841, 0, 0.2264]], "relaxed_in": "r²SCAN+rVV10", "starting_structure": "a calculated one from the Alexandria database"}, "ground_state": {"method": "r²SCAN+rVV10", "program": "dft", "energy_above_hull_meV_per_atom": 0, "magnetic_order": "antiferromagnetic"}, "notes_on_the_results": {"notes": ["At Np the calculation gives a quadrupole coupling eQVzz of +13.99 mm/s, from Vzz = +7.15 along c and η = 0.11, with Vzz in 10²¹ V/m².", "No quadrupole coupling is given as a value, since the f shell may be partly filled, and this calculation can't be relied on for which of its orbitals are filled.", "No hyperfine field is given, since at Np it usually comes mostly from the 5f electrons' orbital moment, which needs spin–orbit coupling."]}, "run_times": {"this_property": ["r²SCAN+rVV10 single point with electric field gradients (18 atoms, 64 k-points, spin-polarised, 800 eV cutoff): 16 min on 16 vCPUs (Intel Xeon)."]}}